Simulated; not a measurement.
{"formula": "Ta7Fe3B8", "space_group": "P6/mmm", "property": "plasma frequency and Fermi velocity", "method": {"name": "r²SCAN", "program": "The DFT code and BoltzTraP2 26.3.1", "known_error": "In our tests on 28 metals, its plasma frequencies missed the measured ones by 13% in the median and were mostly too high, most of all in the magnets Fe and FeSn, at 1.7 and 2.6 times the measured."}, "notes": ["BoltzTraP2 interpolated the bands from 1230 irreducible k-points. The sums over the Fermi surface are at 300 K, without spin–orbit coupling, averaged over magnetic domains. The plasma frequency is Drude's, unscreened. All electrons are taken to have one mean free path λ, which isn't calculated. Correlations that make electrons heavier are left out.", "These are the figures of the magnetic order that is given, and can change much with that order.", "The remaining notes are on the crystal's structure and ground state.", "r²SCAN can give a metal moments that are too large, or that the real one lacks, and can choose the wrong order."], "caution": "The crystal's structure or ground state is in some doubt; see the notes after the results.", "values": {"plasma_frequency_eV": 2.48, "rms_fermi_velocity_1e5_m_per_s": 3.33, "resistivity_times_mean_free_path_1e-16_ohm_m2": 29.1, "lowest_plasma_frequency_eV": 2.4, "highest_plasma_frequency_eV": 2.62, "resistivity_times_mean_free_path_along_best_axis_1e-16_ohm_m2": 25.7, "resistivity_times_mean_free_path_along_worst_axis_1e-16_ohm_m2": 31.2, "spin_polarisation_of_current_percent": -5}, "structure": {"cell": {"a": 8.312, "c": 3.272}, "sites": [["Ta", "1a", 0, 0, 0], ["Ta", "6l", 0.2121, 0.4242, 0], ["Fe", "3g", 0.5, 0, 0.5], ["B", "2d", "1/3", "2/3", 0.5], ["B", "6k", 0.2185, 0, 0.5]], "relaxed_in": "r²SCAN", "starting_structure": "a calculated one from the Open Quantum Materials Database"}, "ground_state": {"method": "r²SCAN", "program": "dft", "energy_above_hull_meV_per_atom": 0, "magnetic_order": "ferrimagnetic", "kind_of_order_is_decided_in_this_method": false}, "notes_on_the_results": {"notes": ["The plasma frequency is 2.40 eV in the ab plane and 2.62 along c, with a root mean square of 2.48.", "The resistivity times λ is 31.2 × 10⁻¹⁶ Ω m² in the ab plane and 25.7 along c, with a harmonic mean of 29.1.", "The mean plasma frequency is 1.71 eV for the majority spin and 1.80 eV for the minority spin, which add in squares. In these sums the two spins have 0.10 and 0.13 states per eV and atom, with root-mean-square velocities of 3.53 and 3.18 × 10⁵ m/s. With one relaxation time, the current's spin polarisation is 5%, in favour of the minority spin.", "The remaining notes are on the crystal's structure and ground state.", "The magnetic order is undecided, since most of the net moment is that of Fe spins, alone or in chains or layers, on which the other spins' couplings largely cancel, and no order was obtained that differs only in that these alternate.", "A non-collinear magnetic order, of which none was calculated, is likely to be lower."]}, "run_times": {"this_property": ["r²SCAN single point with band energies, 9 runs (18 atoms, 468 k-points, spin-polarised): from 28 s (bands at 80 k-points) to 48 s (bands at 320 k-points) on 16 vCPUs (AMD EPYC), summing to 5.6 min.", "BoltzTraP2, band interpolation and Boltzmann transport, 4 runs (18 atoms, 12 bands): from 3 s (80 irreducible k-points) to 13 s (1,230 irreducible k-points) on 4 vCPUs (AMD EPYC), summing to 25 s.", "Together these used 91 vCPU-minutes."]}}